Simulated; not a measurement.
{"formula": "CaNi2O(PO4)2", "space_group": "Pnma", "property": "relaxed structure and formation energy", "method": {"name": "r²SCAN+U (U = 2.4 eV on Ni)", "program": "dft", "known_error": "On oxides and halides with a U in our tests, it missed measured formation enthalpies by 0.03 eV per atom and volumes by 1% on average. Its competing phases and elements may have used any of our builds. Put on one zero, their energies agreed within 0.13 meV per atom in nine of ten, but about one magnetic run in fifty ended in another state."}, "notes": ["The hull is built from a list of measured and predicted phases of these elements, in the same method. Most of those were relaxed by a learned potential and then loosely by DFT, which in a few left the potential's cell as it was.", "The energies of the metals with a U, and of O₂, F₂ and Cl₂, each have a shift that is fitted to measured formation enthalpies.", "The states at the Fermi level are averaged over about 0.1 eV.", "A label such as Ni1 counts that element's sites, in the structure's order.", "The formation energy is relative to fcc Ca, Ni's fitted energy, black P (measured enthalpies usually start from red P or else from white P, which lies higher) and O₂'s fitted energy.", "r²SCAN+U can choose the wrong magnetic order, or give one to a crystal that really has none."], "caution": "Some of these results are doubtful; see the notes after them.", "structure": {"cell": {"a": 13.634, "b": 6.451, "c": 7.208}, "sites": [["Ca", "4c", 0.2109, 0.25, 0.1185], ["Ni", "4a", 0, 0, 0], ["Ni", "4c", 0.1181, 0.25, 0.6565], ["P", "4c", 0.303, 0.25, 0.5947], ["P", "4c", 0.4382, 0.25, 0.1337], ["O", "4c", -0.0058, 0.25, 0.548], ["O", "4c", 0.0548, 0.25, 0.8819], ["O", "4c", 0.2176, 0.25, 0.452], ["O", "4c", 0.2435, 0.25, 0.779], ["O", "4c", 0.5068, 0.25, 0.304], ["O", "8d", 0.1339, 0.557, 0.0804], ["O", "8d", 0.1333, 0.5643, 0.6445]], "relaxed_in": "r²SCAN+U (U = 2.4 eV on Ni)", "before_relaxation": {"source": "a calculated one from the Materials Project", "space_group": "Pnma", "cell": {"a": 14.26, "b": 6.466, "c": 7.319}, "sites": [["Ca", "4c", 0.2201, 0.25, 0.1207], ["Ni", "4a", 0, 0, 0], ["Ni", "4c", 0.1233, 0.25, 0.6499], ["P", "4c", 0.3076, 0.25, 0.6133], ["P", "4c", 0.4354, 0.25, 0.1412], ["O", "4c", 0.0086, 0.25, 0.5064], ["O", "4c", 0.0535, 0.25, 0.8694], ["O", "4c", 0.2295, 0.25, 0.4625], ["O", "4c", 0.2467, 0.25, 0.7908], ["O", "4c", 0.4874, 0.25, 0.3327], ["O", "8d", 0.1322, 0.5523, 0.1052], ["O", "8d", 0.1327, 0.5634, 0.6377]]}}, "values": {"formation_energy_eV_per_atom": -2.15, "energy_above_hull_meV_per_atom": 85, "band_gap_eV": 0.0, "states_at_fermi_level_per_eV_per_atom": 0.12, "unenhanced_sommerfeld_coefficient_mJ_per_K2_per_mol_of_atoms": 0.28, "density_g_per_cm3": 3.81, "volume_Å3_per_atom": 11.32, "magnetic_order": "ferromagnetic", "kind_of_order_is_decided_in_this_method": false, "net_moment_μB_per_formula_unit": 2.0, "dimensions_of_bonding": 3, "is_polar": false, "nearest_neighbours_Å": {"P–O": 1.52, "Ni–O": 1.84, "Ca–O": 2.26}, "neighbours": {"Ca": "8 O at 2.26 to 2.84 Å", "Ni1": "6 O (2 at 1.95, 2 at 1.97 and 2 at 2.15 Å) [NiO₆ octahedron, uneven bonds, angles 70 to 110°]", "Ni2": "6 O at 1.84 to 2.04 Å [NiO₆ octahedron, uneven bonds, angles 75 to 108°]", "P1 and P2": "4 O at 1.52 to 1.56 Å", "O1": "1 P at 1.52 Å and 1 Ni at 1.86 Å (P–O–Ni 145°)", "O2": "3 Ni (1 at 1.84 and 2 at 1.97 Å) and 1 Ca at 2.73 Å", "O3, O4, O6 and O7": "1 P at 1.52 to 1.56 Å, 1 Ni at 1.92 to 2.04 Å (P–O–Ni 91 to 135°) and 1 Ca at 2.26 to 2.49 Å", "O5": "1 P at 1.54 Å, 2 Ni at 2.15 Å and 1 Ca at 2.84 Å"}, "shortest_distances_of_other_pairs_Å": {"Ca–P": 3.1, "Ni–Ni": 3.23, "Ca–Ni": 3.41}, "lowest_mixture_of_other_formulas": [{"formula": "Ni3(PO4)2", "space_group": "P2_1/c", "share_of_atoms": 0.619, "formation_energy_eV_per_atom": -1.996, "structure_is_from": "the Materials Project"}, {"formula": "Ca5(O2)(PO4)3", "space_group": "P6_3/m", "share_of_atoms": 0.262, "formation_energy_eV_per_atom": -3.043, "structure_is_by_analogy": true}, {"formula": "Ca2P2O7", "space_group": "P4_1", "share_of_atoms": 0.066, "formation_energy_eV_per_atom": -3.098}, {"formula": "O2", "share_of_atoms": 0.054}], "energy_above_that_mixture_meV_per_atom": 85}, "notes_on_the_results": {"notes": ["DFT reaches this structure both by itself and after a learned potential has taken the relaxation's first steps. No distortion of lower symmetry was looked for, except any that an order of spins or orbitals brings, so the crystal may be unstable against one.", "Through its 8 O, Ca shares faces with 2 Ni, edges with 1 Ni and 1 P, and corners with 3 Ni and 5 P. Through its 6 O, Ni1 shares faces with 2 Ca, edges with 2 Ni, and corners with 2 Ni (Ni–O–Ni 124°) and 4 P. Through its 6 O, Ni2 shares edges with 1 Ca and 1 P, and corners with 3 Ca, 2 Ni (Ni–O–Ni 124°) and 3 P. Through its 4 O, P1 shares an edge with 1 Ni, and corners with 4 Ca and 2 Ni. Through its 4 O, P2 shares an edge with 1 Ca, and corners with 1 Ca and 5 Ni.", "No other structure of this formula was found to lie lower.", "The magnetic order is undecided, since the lowest states are too close to rank with confidence.", "Occupations of the d shells' natural orbitals, out of 1 for each spin, with U = 2.4 eV on Ni: Ni1, majority 1.00 × 2, 0.99 × 2, 0.82 and minority 1.00 × 2, 0.99, 0.22, 0.15; Ni2, majority 1.00 × 2, 0.98, 0.91, 0.68 and minority 1.00 × 3, 0.33, 0.21.", "The electrons with a U may settle in several states, and this is the lowest that a search found in this cell.", "Its Fermi level lies about 1.2 eV below a gap of about 1.2 eV, with 8 holes between them for every 56 atoms.", "The crystal comes out as a metal with its U, which suits insulators: a U favours moments, and an order of charges or orbitals that would open a gap can be missed."]}, "run_times": {"relaxation_and_ground_state": ["The learned potential PET-OMat, first guess at the structure, which DFT may not use (56 atoms): 16 s on 4 vCPUs (AMD EPYC).", "r²SCAN+U single point, 44 runs: from 6 s (56 atoms, 36 k-points, light settings) to 3.0 min (56 atoms, 36 k-points, spin-polarised, light settings) on 16 vCPUs, summing to 46 min.", "r²SCAN+U single point, 2 runs (56 atoms, 8 k-points, spin-polarised, light settings): 26 to 33 s each on 4 vCPUs (Intel Xeon).", "r²SCAN+U search for the lowest filling of the orbitals (56 atoms, 4 k-points, spin-polarised, light settings): 7.4 min on 16 vCPUs (Intel Xeon).", "r²SCAN+U search for the lowest filling of the orbitals, 3 runs (56 atoms, 4 k-points, spin-polarised, light settings): 64 s to 8.3 min each on 4 vCPUs (Intel Xeon), summing to 18 min.", "r²SCAN+U relaxation, 4 runs (56 atoms, spin-polarised): from 86 s (24 k-points, 8 steps) to 3.2 min (64 k-points, 8 steps) on 16 vCPUs, summing to 8.5 min.", "r²SCAN+U single point with band energies, 2 runs (56 atoms, 144 k-points, spin-polarised): 77 s (bands at 4 k-points) and 4.3 min (bands at 102 k-points) on 16 vCPUs.", "Together these used 19 vCPU-hours."]}}